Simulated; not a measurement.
{"formula": "La3Zn3Si2", "space_group": "Cmcm", "property": "Bader charges", "method": {"name": "r²SCAN, with Bader's analysis of the density", "program": "our DFT code", "known_error": "In our tests on over 100 crystals, our DFT code's and VASP's mean charges of an element differed by 0.01 e in the median, and by about 0.3 e at most, in perchlorates, where our DFT code's match a calculation with all the electrons."}, "notes": ["Sites are numbered by element in the order of the structure's list, and are given only where an element's atoms differ by 0.05 e or more.", "A Bader charge is not an oxidation state: in a salt it's usually smaller, and in an alloy it also counts how the atoms share the space.", "Our own script averages the atoms' charges, and gives any maximum of the density on a bond between two like atoms of a non-metal or metalloid to those atoms.", "Electrons between the atoms, as in an electride, count as an atom's unless the density has a maximum there."], "structure": {"cell": {"a": 4.199, "b": 11.594, "c": 15.804}, "sites": [["La", "4c", 0, 0.0522, 0.25], ["La", "8f", 0, 0.349, 0.0916], ["Zn", "4c", 0, 0.772, 0.25], ["Zn", "8f", 0, 0.0749, 0.0528], ["Si", "8f", 0, 0.3552, 0.6164]], "relaxed_in": "r²SCAN", "starting_structure": "a calculated one from the Alexandria database"}, "values": {"mean_charges_e": {"La": 1.4, "Zn": -0.6, "Si": -1.2}, "charges_of_unlike_sites_e": {"La1": 1.35, "La2": 1.43, "Zn1": -0.82, "Zn2": -0.5}, "mean_basin_volumes_Å3": {"La": 24.8, "Zn": 22.1, "Si": 25.8}}, "ground_state": {"method": "r²SCAN", "program": "our DFT code", "energy_above_hull_meV_per_atom": 41, "magnetic_order": "none"}, "run_times": {"this_property": ["Our DFT code, r²SCAN single point with Bader charges (16 atoms, 288 k-points): 22 s on 16 vCPUs (AMD EPYC)."]}}